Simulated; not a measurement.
{"formula": "Ca4SnBi2", "space_group": "C2/m", "property": "optical response and colour of a metal", "method": {"name": "r²SCAN+rVV10", "program": "dft", "known_error": "In our tests on 21 metals, its reflectance near 633 nm missed the measured one by 4 percentage points in the median, but by 19 to 28 in copper, TiN and AuAl₂, and in an earlier test by 38 in VN."}, "notes": ["The spectrum is that of independent particles, without local fields or spin–orbit coupling. The free electrons' damping isn't calculated, but taken as 0.1 eV. The transitions between bands are smeared by 0.1 eV, and their lifetimes, which would smooth peaks and dips, are left out.", "A reflectance is a flat surface's at normal incidence, and the colour is that of its mirror reflection in daylight. They and ε are means over polarisations. The film is free-standing and has that mean ε, and the sunlight is AM1.5G. The sphere is far smaller than the wavelength, and a value for a range is a mean over photon energy.", "The remaining notes are on the crystal's structure and ground state.", "The ground state's two gaps alone don't show whether spin–orbit coupling has inverted the bands."], "caution": "Some of these results are doubtful; see the notes after them.", "structure": {"cell": {"a": 12.202, "b": 4.898, "c": 9.015, "beta": 121.57}, "sites": [["Ca", "4i", 0.0823, 0, 0.3862], ["Ca", "4i", 0.3266, 0, 0.9413], ["Sn", "2a", 0, 0, 0], ["Bi", "4i", 0.3308, 0, 0.3206]], "relaxed_in": "r²SCAN+rVV10", "starting_structure": "a calculated one from the Alexandria database"}, "values": {"unscreened_plasma_energy_of_free_electrons_eV": null, "polarisation_of_plasmon_and_onset": "none, as they are those of the mean ε", "lowest_plasmon_eV": null, "interband_onset_eV": null, "reflectance_percent": {"450 nm": 45, "550 nm": 43, "633 nm": 47, "650 nm": 48}, "permittivity_at_633_nm": {"ε1": 12, "ε2": 7.4}, "interband_ε2": {"0.5 eV": 92, "0.75 eV": 35, "1 eV": 10, "1.25 eV": 5.2, "1.5 eV": 4.5, "2 eV": 8.8, "3 eV": 12, "5 eV": 6.0}, "colour_CIELAB": {"L*": 72, "a*": 3, "b*": -1, "C*": 3}, "sunlight_absorbed_by_an_opaque_piece_percent": 53, "daylight_through_a_10_nm_film_percent": 35, "width_of_hyperbolic_range_eV": 1.15, "absorption_of_a_small_sphere_in_water_um2_per_um3": {"400 to 700 nm": 16, "700 to 1350 nm": 2.5}, "mean_interband_ε2_from_800_to_2500_nm": 25}, "ground_state": {"method": "r²SCAN+rVV10", "program": "dft", "energy_above_hull_meV_per_atom": 117, "magnetic_order": "none"}, "notes_on_the_results": {"notes": ["In this method it is a semimetal, whose few free carriers depend on how the Fermi level is smeared. Their plasma energy comes out about 0.7 eV (1.2 at 46° from a, 0.2 along b and 0.1 at 15° from c), which is too rough to count as a value, and the plasmon gets none either.", "Up to 8 eV, the mean ε₂ of the transitions between bands has local peaks of 94 at 0.6 eV and 14 at 2.8 eV. It is already over 1 at 0.3 eV, the lowest energy that is looked at, so no onset is given.", "At 633 nm, by axis, ε is −4.5 + 5.4i at 45° from a, 17 + 5.6i along b and 23 + 11i at 13° from c. Depending on the polarisation, the reflectance runs from 39 to 56%, a contrast of 17 points.", "Between 0.5 and 5 eV, a small sphere of it in water absorbs with its most prominent peak at 2.00 eV, where its cross-section for each volume is 15 μm² per μm³ and ε is −3.3 + 5.4i for the polarisation that absorbs most. By 5 eV that cross-section has risen further, to 84. The sphere's plasmon needs ε₁ near −3.5 and a small ε₂.", "From 0.76 eV to 1.91 eV the crystal is hyperbolic: ε₁ is negative for one polarisation and positive for another, and in both larger in size than ε₂. The loss matters least at 1.32 eV, where ε is −24 + 11i at 47° from a and 15 + 1.0i at 16° from c. Its lower end is set by the negative ε₁, and just beyond it ε is −98 + 103i at 46° from a. Its upper end is set by the negative ε₁, and just beyond it ε is −5.5 + 5.6i at 45° from a.", "The remaining notes are on the crystal's structure and ground state.", "The ground state's bands, in r²SCAN+rVV10, touch or overlap only slightly, and that functional can close a real gap."]}, "run_times": {"this_property": ["r²SCAN+rVV10 single point with independent-particle optics (7 atoms, 288 k-points, 124 bands, k·p interpolation between the k-points): 60 s on 16 vCPUs (Intel Xeon)."]}}